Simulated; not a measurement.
{"formula": "Ni2Zn3Ge", "space_group": "Fd-3m", "property": "electron–phonon coupling and superconductivity", "method": {"name": "Harmonic phonons and their coupling to the electrons by linear response in r²SCAN, without spin–orbit coupling, and then the isotropic Eliashberg equations, with an assumed μ* of 0.13, the conventional value (arXiv:cond-mat/9604124), which we take at the phonons' root mean square energy", "program": "dft", "known_error": "In our tests on 39 superconductors it gave 0.3 to 5.5 times the measured transition temperature, and typically 1.3 times, on 20 its λ was typically 1.5 times the value inferred from experiment, and a few metals that hardly superconduct, or don't, got transitions of up to 12 K."}, "notes": ["The mesh of phonons stands for a supercell 15 Å wide. The electrons' smearing of 0.4 eV, with which the phonons were calculated, can hide a weak charge-density wave. For the sums over the Fermi surface, the phonons and their coupling were interpolated onto a much denser mesh.", "A transition temperature of zero means that none was found down to 0.1 K."], "caution": "Some of these results are doubtful; see the notes after them.", "structure": {"origin_choice": 2, "cell": {"a": 10.756}, "sites": [["Ni", "32e", 0.2136, 0.2136, 0.2136], ["Zn", "48f", 0.441, 0.125, 0.125], ["Ge", "16c", 0, 0, 0]], "relaxed_in": "r²SCAN", "starting_structure": "a calculated one from the Materials Project"}, "values": {"electron_phonon_coupling_lambda": 0.33, "lambda_by_the_element_that_moves": {"Ni": 0.1, "Zn": 0.19, "Ge": 0.05}, "three_lowest_branches_share_of_lambda_percent": 9, "most_strongly_coupled_share_of_the_zone_that_gives_half_of_lambda_percent": 48, "superconducting_temperature_K": 0.0, "superconducting_temperature_at_other_mu_star_K": {"0.10": 0.17, "0.16": 0}, "superconducting_temperature_anisotropic_K": 0.0, "sommerfeld_coefficient_with_phonon_enhancement_mJ_per_K2_per_mol_of_formula_units": 5.7, "states_of_both_spins_at_fermi_level_per_eV_per_atom": 0.31, "plasma_energy_eV": 4.8, "root_mean_square_fermi_speed_1e6_m_per_s": 0.62, "coupling_weighted_logarithmic_mean_phonon_energy_meV": 14, "coupling_weighted_root_mean_square_phonon_energy_meV": 18, "lambda_times_mean_square_phonon_energy_meV2": 100, "phonon_energy_below_which_half_of_lambda_lies_meV": 15, "highest_phonon_energy_meV": 38}, "ground_state": {"method": "r²SCAN", "program": "dft", "energy_above_hull_meV_per_atom": 13, "magnetic_order": "none"}, "notes_on_the_results": {"notes": ["With an eighth of the points on the mesh for the Fermi surface, λ comes out 2% lower. The full mesh's density of states is within 3% of the converged one. The phonons' own mesh wasn't refined."]}, "run_times": {"this_property": ["r²SCAN single point, 2 runs (24 atoms): 10 s (3×3×3 k-mesh) and 27 s (7×7×7 k-mesh) on 4 vCPUs (AMD EPYC).", "r²SCAN relaxation (24 atoms, 5×5×5 k-mesh, 2 steps): 6 s on 16 vCPUs (AMD EPYC).", "r²SCAN DFPT electron–phonon coupling with its ground state, Boltzmann resistivity and Eliashberg equations (24 atoms, 4×4×4 k-mesh, 2×2×2 q-mesh, 12×12×12 fine k- and q-mesh): 29 min on 60 vCPUs (Intel Xeon).", "Together these used 29 vCPU-hours."]}}